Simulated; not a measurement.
{"formula": "NaGaO2", "space_group": "R-3m", "property": "orbital make-up of the electronic states", "method": {"name": "r²SCAN, with Löwdin's projections of the states", "program": "our DFT code", "known_error": "In our tests on 61 crystals, our DFT code and VASP agreed within 0.05 eV on a centre and 1 point on a share nine times in ten, but another choice of orbitals often changes a share by 10 to 60% of itself, and typically moves a centre by 0.1 eV, or by 0.3 for an early metal's d and 0.7 for a metal's p."}, "notes": ["Our DFT code projects the states on free atoms' orbitals, made orthogonal by Löwdin's method, and our own script averages over energy, so counts and shares are approximate.", "A shell's centre is the mean energy of the middle 80% of its filled states, over all its element's atoms, and its marks are the means around their 10% and 90% points. Its count includes its share of the bonds, so a formally empty shell has one too.", "What a shell has below the lowest energy that is counted, as in the 2s bands of N, O and F, is left out, so its count can be short.", "Energies are from the valence-band top, and states are counted down to −12 eV, or −17 for Ga 4s. A shell may have gaps between its marks, so its centre is a mean and needn't be a level. Weight in a distant band can pull a mark far out, and the centre too.", "The shares of the highest filled and the lowest empty state are means over any states that are degenerate with them. Those within 0.3 eV can differ, since a flatter band nearby can outweigh that state.", "The remaining notes are on the crystal's structure and ground state.", "The gap in r²SCAN is typically 20 to 30% too narrow, by our tests."], "caution": "Some of these results are doubtful; see the notes after them.", "structure": {"cell": {"a": 2.977, "c": 15.946}, "sites": [["Na", "3a", 0, 0, 0], ["Ga", "3b", 0, 0, 0.5], ["O", "6c", 0, 0, 0.2328]], "relaxed_in": "r²SCAN", "starting_structure": "a calculated one from the Materials Cloud three-dimensional crystals database, as copied in the data set Massive Atomic Diversity"}, "values": {"filled_shells": {"Ga 4s": {"electrons_per_atom": 0.5, "centre_eV": -4.93, "lower_mark_eV": -5.4, "upper_mark_eV": -3.7}, "Ga 4p": {"electrons_per_atom": 0.8, "centre_eV": -2.9, "lower_mark_eV": -4.2, "upper_mark_eV": -1.3}, "O 2p": {"electrons_per_atom": 5.1, "centre_eV": -1.72, "lower_mark_eV": -4.5, "upper_mark_eV": -0.2}}, "shares_within_0.3_eV_of_the_valence_band_top_percent": {"O 2p": 97, "the rest": 3}, "shares_within_0.3_eV_of_the_conduction_band_bottom_percent": {"Ga 4s": 18, "O 2p": 7, "the rest": 75}, "shares_of_the_highest_filled_state_percent": {"O 2p": 97, "the rest": 3}, "shares_of_the_lowest_empty_state_percent": {"Ga 4s": 18, "O 2p": 3, "the rest": 79}}, "ground_state": {"method": "r²SCAN", "program": "our DFT code", "energy_above_hull_meV_per_atom": 16, "magnetic_order": "none"}, "notes_on_the_results": {"notes": ["The rest of the states lies in shells that aren't named, such as most elements' outer s, or in no orbital, as between the atoms. At the conduction-band bottom it is so large that the named shells are a poor description. Most metals' empty p shells aren't projected on, so their neighbours' counts and shares take in part of that weight.", "The remaining notes are on the crystal's structure and ground state.", "The crystal lies 16 meV per atom above another structure of this formula, a measured one (COD 1535667) in space group Pna2_1."]}, "run_times": {"this_property": ["Our DFT code, r²SCAN single point with density of states (4 atoms, 10×10×10 k-mesh, 22×22×22 k-mesh for the density of states): 13 s on 4 vCPUs (AMD EPYC)."]}}